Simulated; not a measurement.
{"formula": "Ce5AmP6", "space_group": "C2/m", "property": "magnetic ground state among collinear orders", "method": {"name": "r²SCAN+rVV10", "program": "dft", "known_error": "On compounds of Ce, Yb and the actinides in our tests, it told rightly whether a magnet has a net moment or is an antiferromagnet in 29 of 41, and gave moments to 30 of 43 that have no magnetic order."}, "notes": ["The moments are spins alone, and a site's is that within a sphere whose radius is about 0.4 of its atom's shortest bond.", "A label such as Ce1 counts that element's sites, in the structure's order.", "The values with spin–orbit coupling rest on a further run, with no atom moved and the spins started along c. All the others leave it out. A small change in Ce's spin doesn't show that the coupling matters little.", "Nearly all the compounds of Am from which the hull is built are copies of like elements' compounds, so a missing competing phase is likelier than usual.", "r²SCAN leaves the 4f electron of trivalent Ce at the Fermi level, which can make an insulator a metal. A partly filled 4f shell has several states in r²SCAN, and a calculation can end in one that is up to 0.1 eV per atom above the lowest.", "A partly filled 5f shell has several states in r²SCAN, and a calculation can end in one that is up to 0.1 eV per atom above the lowest, with another gap and another ranking of the magnetic orders. In our tests, r²SCAN's volumes for metals with moments on americium ran from 4 to 15% too large. In our tests against measurement, r²SCAN bound trivalent americium too weakly, by about 0.8 eV for each Am atom, and tetravalent by 0.4. So it can make americium divalent where it really isn't.", "The moments on americium are the spins alone, without the orbital moment. In trivalent americium, the usual kind, the orbital moment cancels the spin, so americium may really have no moment.", "DFT can miss strong correlation in the 5f bands of americium, so the real states at the Fermi level may be quite different.", "r²SCAN+rVV10 can give a metal moments that are too large, or that the real one lacks, and can choose the wrong order.", "The moment on Ce is the spin alone, without the orbital moment, which opposes the spin and is usually larger."], "caution": "Some of these results are doubtful; see the notes after them.", "structure": {"cell": {"a": 7.18, "b": 12.437, "c": 7.19, "beta": 109.44}, "sites": [["Ce", "2a", 0, 0, 0], ["Ce", "4g", 0, 0.3334, 0], ["Ce", "4h", 0, 0.1668, 0.5], ["Am", "2d", 0, 0.5, 0.5], ["P", "4i", 0.2493, 0, 0.7505], ["P", "8j", 0.2495, 0.1671, 0.2498]], "relaxed_in": "r²SCAN+rVV10", "starting_structure": "a guess, made by putting other elements into another crystal's structure, with its cell estimated from like compounds, by learned potentials and a fit to DFT's volumes"}, "values": {"magnetic_order": "antiferromagnetic", "kind_of_order_is_decided_in_this_method": false, "net_moment_μB_per_formula_unit": 0.0, "site_moments_μB": {"Ce1": [0.77, -0.77], "Ce2": [0.77, -0.77], "Ce3": [0.78, -0.78], "Am": [6.17, -6.17], "P1": [0.05, -0.05, 0.02, -0.02], "P2": [0.05, -0.05, 0.02, -0.02]}, "with_spin_orbit": {"sizes_of_spin_moments_μB": {"Ce": 0.76, "Am": 5.9}}, "without_it_on_the_same_k_points": {"sizes_of_spin_moments_μB": {"Ce": 0.77, "Am": 6.17}}, "list_of_orders": [{"order": "the ground state's order (spins opposed in none of the Am–Am pairs at 7.15 Å, half at 7.18 Å and none of the Ce1–Ce2 pairs at 4.13 Å)", "energy_meV_per_magnetic_atom": -0.8}, {"order": "parallel spins", "energy_meV_per_magnetic_atom": 0}, {"order": "spins opposed in none of the Am–Am pairs at 7.15 Å, half at 7.18 Å and all of the Ce1–Ce2 pairs at 4.13 Å", "energy_meV_per_magnetic_atom": 0.3}, {"order": "spins opposed in all of the Am–Am pairs at 7.15 Å, none at 7.18 Å and 1/3 of the Ce1–Ce2 pairs at 4.13 Å", "energy_meV_per_magnetic_atom": 0.6}]}, "ground_state": {"method": "r²SCAN+rVV10", "program": "dft", "energy_above_hull_meV_per_atom": 0}, "notes_on_the_results": {"notes": ["By their coarse meshes of k-points, the list's energies can be several meV off.", "The magnetic order is undecided, since the lowest states are too close to rank with confidence. One of them has a net moment of 6.0 μB per formula unit, and the values are for another. Am spins are opposed in 1/4 of the Am–Am pairs at 7.18 Å and in all at 8.30 Å. Ce spins are opposed in half of the Ce2–Ce3 pairs at 4.15 Å and in half of the Ce1–Ce3 pairs at 4.15 Å. The spins form (001) layers 3.4 Å apart, two up and two down.", "This is the lowest state found from 42 collinear starts. The list's distances and energies, per Ce or Am atom, are from rougher runs with fewer k-points, on the structure relaxed from parallel spins. With the two compared states relaxed and with the full k-points, this state lies 31 meV per Ce or Am atom below the state that parallel spins led to. The list leaves out further states, from +0.9 up."]}}